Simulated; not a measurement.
{"formula": "KCaCuH4", "space_group": "P2_1/m", "property": "orbital make-up of the electronic states", "method": {"name": "r²SCAN, with Löwdin's projections of the states", "program": "our DFT code", "known_error": "In our tests on 61 crystals, our DFT code and VASP agreed within 0.05 eV on a centre and 1 point on a share nine times in ten, but another choice of orbitals often changes a share by 10 to 60% of itself, and typically moves a centre by 0.1 eV, or by 0.3 for an early metal's d and 0.7 for a metal's p."}, "notes": ["Our DFT code projects the states on free atoms' orbitals, made orthogonal by Löwdin's method, and our own script averages over energy, so counts and shares are approximate.", "A shell's centre is the mean energy of the middle 80% of its filled states, over all its element's atoms, and its marks are the means around their 10% and 90% points. Its count includes its share of the bonds, so a formally empty shell has one too.", "Energies are from the valence-band top, and states are counted down to −12 eV, or −17 for K 3p. A shell may have gaps between its marks, so its centre is a mean and needn't be a level. Weight in a distant band can pull a mark far out, and the centre too.", "The shares of the highest filled and the lowest empty state are means over any states that are degenerate with them. Those within 0.3 eV can differ, since a flatter band nearby can outweigh that state.", "The rest of the states lies in shells that aren't named, such as most elements' outer s, or in no orbital, as between the atoms. At the lowest empty state it is so large that the named shells are a poor description. Most metals' empty p shells aren't projected on, so their neighbours' counts and shares take in part of that weight.", "The empty d shell of Ca is projected on for the shares, and not for the counts.", "The d shell of Ca is wide enough to take in part of the neighbours' states, so its weight in the filled states can be too high.", "The remaining notes are on the crystal's structure and ground state.", "The gap in r²SCAN is typically 20 to 30% too narrow, by our tests."], "values": {"filled_shells": {"K 3p": {"electrons_per_atom": 6.0, "centre_eV": -13.73, "lower_mark_eV": -13.8, "upper_mark_eV": -13.7}, "Cu 3d": {"electrons_per_atom": 9.8, "centre_eV": -1.73, "lower_mark_eV": -3.5, "upper_mark_eV": -0.4}, "H 1s": {"electrons_per_atom": 1.5, "centre_eV": -2.79, "lower_mark_eV": -5.2, "upper_mark_eV": -0.3}}, "shares_within_0.3_eV_of_the_valence_band_top_percent": {"Cu 3d": 48, "H 1s": 36, "Ca 3d": 11, "the rest": 6}, "shares_within_0.3_eV_of_the_conduction_band_bottom_percent": {"Ca 3d": 56, "Cu 3d": 3, "H 1s": 3, "the rest": 38}, "shares_of_the_highest_filled_state_percent": {"Cu 3d": 47, "H 1s": 37, "Ca 3d": 10, "the rest": 5}, "shares_of_the_lowest_empty_state_percent": {"Ca 3d": 53, "Cu 3d": 3, "H 1s": 1, "the rest": 43}}, "structure": {"cell": {"a": 5.214, "b": 5.3, "c": 7.406, "beta": 97.08}, "sites": [["K", "2e", 0.2386, 0.25, 0.3994], ["Ca", "2e", 0.7194, 0.25, 0.9801], ["Cu", "2e", 0.2002, 0.25, 0.8153], ["H", "2e", 0.1888, 0.25, 0.033], ["H", "2e", 0.9155, 0.25, 0.7058], ["H", "4f", 0.3814, 0.0119, 0.7792]], "relaxed_in": "r²SCAN", "starting_structure": "a calculated one from the Alexandria database"}, "ground_state": {"method": "r²SCAN", "program": "our DFT code", "energy_above_hull_meV_per_atom": 0, "magnetic_order": "none"}, "notes_on_the_results": {"notes": ["The highest energy at which K 3p holds most of the states is −13.60 eV, and the next band begins 7.25 eV above that."]}, "run_times": {"this_property": ["Our DFT code, r²SCAN single point with density of states, 2 runs (14 atoms, 100 k-points, 968-point k-mesh for the density of states): 27 to 38 s each on 16 vCPUs (Intel Xeon).", "Of these, the runs added for the analysis of the shells (methods run: r²SCAN) used 7.2 vCPU-minutes.", "Of these, the runs added for the analysis of the band edges (methods run: r²SCAN) used 10 vCPU-minutes.", "A calculation may also rest on runs that weren't added for it."]}}